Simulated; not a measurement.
{"formula": "Zr2V4Al3N3", "space_group": "C2/c", "property": "plasma frequency and Fermi velocity", "method": {"name": "r²SCAN", "program": "The DFT code and BoltzTraP2 26.3.1", "known_error": "In our tests on 28 metals, its plasma frequencies missed the measured ones by 13% in the median and were mostly too high, most of all in the magnets Fe and FeSn, at 1.7 and 2.6 times the measured."}, "notes": ["BoltzTraP2 interpolated the bands from 1469 irreducible k-points. The sums over the Fermi surface are at 300 K, without spin–orbit coupling. The plasma frequency is Drude's, unscreened. All electrons are taken to have one mean free path λ, which isn't calculated. Correlations that make electrons heavier are left out.", "These are the figures of the magnetic order that is given, and can change much with that order."], "caution": "The crystal's structure or ground state is in some doubt; see the notes after the results.", "structure": {"cell": {"a": 9.046, "b": 5.237, "c": 13.372, "beta": 103.05}, "sites": [["Zr", "8f", 0.0431, 0.0815, 0.8853], ["V", "8f", 0.1082, 0.4141, 0.0741], ["V", "8f", 0.2266, 0.4181, 0.4259], ["Al", "4e", 0, 0.4299, 0.25], ["Al", "8f", 0.2435, 0.1602, 0.2499], ["N", "4c", 0.25, 0.25, 0], ["N", "8f", 0.0819, 0.2457, 0.4999]], "relaxed_in": "r²SCAN", "starting_structure": "a calculated one from the Open Quantum Materials Database"}, "values": {"plasma_frequency_eV": 1.61, "rms_fermi_velocity_1e5_m_per_s": 1.56, "resistivity_times_mean_free_path_1e-16_ohm_m2": 33.2, "lowest_plasma_frequency_eV": 1.12, "highest_plasma_frequency_eV": 1.86, "resistivity_times_mean_free_path_along_best_axis_1e-16_ohm_m2": 24.8, "resistivity_times_mean_free_path_along_worst_axis_1e-16_ohm_m2": 61.4}, "ground_state": {"method": "r²SCAN", "program": "dft", "energy_above_hull_meV_per_atom": 4, "magnetic_order": "antiferromagnetic"}, "notes_on_the_results": {"notes": ["The plasma frequency is 1.86 eV along b, 1.76 at 6° from a and 1.12 at 6° from the normal to the ab plane, with a root mean square of 1.61. On their own k-mesh, these sums have 0.53 states per eV and atom at the Fermi level.", "The resistivity times λ is 24.8 × 10⁻¹⁶ Ω m² along b, 29.7 at 7° from a and 61.4 at 7° from the normal to the ab plane, with a harmonic mean of 33.2.", "The remaining notes are on the crystal's structure and ground state.", "Only some starts reach its moments, and DFT often gives such a metal moments that the real one lacks, so this one's may not be real."]}, "run_times": {"this_property": ["r²SCAN single point with band energies, 9 runs (24 atoms, 297 k-points, spin-polarised): from 86 s (bands at 70 k-points) to 4.2 min (bands at 524 k-points) on 16 vCPUs (AMD EPYC), summing to 29 min.", "BoltzTraP2, band interpolation and Boltzmann transport, 4 runs (24 atoms, 20 bands): from 5 s (70 irreducible k-points) to 22 s (1,469 irreducible k-points) on 4 vCPUs, summing to 39 s.", "Together these used 7.7 vCPU-hours."]}}